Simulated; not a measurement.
{"formula": "BaRu2O8", "space_group": "C2/m", "property": "phonon spectrum", "method": {"name": "harmonic phonons by finite displacements in r²SCAN", "program": "The DFT code for the forces and phonopy 4.13 for the interpolation, with our own scripts for the force constants and sums", "known_error": "In our tests on crystals that r²SCAN makes magnetic metals, the highest optical frequency at Γ, without any longitudinal shift, was typically 4% from the measured one and at worst 19% (12 crystals), but it gave a stable ferromagnet (hcp Co) a large imaginary mode in two programs."}, "notes": ["The force constants are from frozen waves at 6 distinct wavevectors, on a superlattice that is at least 10 Å across. The softest waves were calculated again with more k-points.", "The electrons are smeared by 0.15 eV, which weakens any anomaly that comes from the Fermi surface.", "The sums over the modes are given whether or not the crystal survives to each temperature, and leave out anharmonicity, thermal expansion, the electrons' part and the spins' part.", "The k-points can move a metal's low modes far: in our tests a denser mesh raised one by half in one metal, and made a large imaginary one real in another.", "The spectrum is that of this magnetic state, and weak moments that the real metal lacks could hide an instability.", "An instability that the Fermi surface causes between the calculated wavevectors could be missed, as could a weak one to a uniform strain.", "The Debye temperature is that of a Debye spectrum with the same mean frequency, and can lie far from the usual one, which rests on the sound waves.", "Wavevectors q are in the reciprocal axes of the conventional cell.", "The remaining notes are on the crystal's structure and ground state.", "Without a U, r²SCAN can turn an insulating oxide or halide with moments into a metal.", "r²SCAN can give a metal moments that are too large, or that the real one lacks, and can choose the wrong order."], "caution": "Some of these results are doubtful; see the notes after them.", "values": {"has_imaginary_modes": false, "highest_frequency_cm-1": 933, "optical_frequencies_at_gamma_cm-1": [51, 51, 59, 83, 89, 95, 97, 101, 102, 125, 129, 138, 149, 192, 237, 267, 268, 275, 297, 299, 355, 358, 775, 855, 857, 858, 868, 878, 892, 916], "frequencies_at_zone_boundary_cm-1": {"q = (1, 0, 1/2)": [23, 27, 35, 40, 42, 61, 70, 85, 96, 96, 107, 121, 125, 135, 136, 146, 193, 247, 262, 263, 274, 297, 301, 338, 360, 794, 829, 853, 861, 863, 866, 907, 920], "q = (1/2, 1/2, 1/2)": [27, 44, 54, 62, 69, 70, 76, 83, 97, 100, 107, 128, 128, 144, 156, 193, 194, 240, 244, 273, 273, 287, 292, 337, 343, 799, 818, 852, 855, 878, 880, 893, 904], "q = (0, 0, 1/2)": [29, 38, 39, 40, 58, 67, 68, 80, 91, 98, 105, 108, 122, 124, 126, 127, 201, 253, 262, 263, 276, 292, 297, 351, 361, 803, 829, 852, 858, 869, 875, 885, 933], "q = (1/2, 1/2, 0)": [34, 41, 47, 54, 67, 69, 85, 89, 98, 108, 108, 119, 134, 149, 151, 190, 192, 231, 231, 277, 278, 286, 294, 339, 348, 799, 819, 860, 862, 876, 878, 891, 896], "q = (1, 0, 0)": [38, 39, 47, 51, 62, 72, 78, 80, 89, 94, 94, 121, 122, 130, 139, 154, 186, 243, 265, 266, 278, 287, 295, 345, 362, 794, 832, 842, 859, 869, 877, 901, 920]}, "dispersion_cm-1": {"(ζ, 0, 0)": {"ζ = 0": [0, 0, 0, 51, 51, 59, 83, 89, 95, 97, 101, 102, 125, 129, 138, 149, 192, 237, 267, 268, 275, 297, 299, 355, 358, 775, 855, 857, 858, 868, 878, 892, 916], "ζ = 1/2*": [22, 31, 46, 47, 52, 67, 82, 84, 90, 92, 98, 114, 120, 129, 141, 151, 189, 241, 266, 267, 275, 294, 296, 350, 360, 783, 842, 850, 858, 868, 878, 897, 919], "ζ = 1": [38, 39, 47, 51, 62, 72, 78, 80, 89, 94, 94, 121, 122, 130, 139, 154, 186, 243, 265, 266, 278, 287, 295, 345, 362, 794, 832, 842, 859, 869, 877, 901, 920]}, "(0, ζ, 0)": {"ζ = 0": [0, 0, 0, 51, 51, 59, 83, 89, 95, 97, 101, 102, 125, 129, 138, 149, 192, 237, 267, 268, 275, 297, 299, 355, 358, 775, 855, 857, 858, 868, 878, 892, 916], "ζ = 1/2*": [26, 42, 44, 56, 65, 69, 88, 90, 96, 102, 110, 129, 130, 148, 151, 191, 191, 229, 233, 276, 278, 285, 295, 338, 349, 796, 826, 849, 866, 877, 883, 887, 896], "ζ = 1": [38, 39, 47, 51, 62, 72, 78, 80, 89, 94, 94, 121, 122, 130, 139, 154, 186, 243, 265, 266, 278, 287, 295, 345, 362, 794, 832, 842, 859, 869, 877, 901, 920]}, "(0, 0, ζ)": {"ζ = 0": [0, 0, 0, 51, 51, 59, 83, 89, 95, 97, 101, 102, 125, 129, 138, 149, 192, 237, 267, 268, 275, 297, 299, 355, 358, 775, 855, 857, 858, 868, 878, 892, 916], "ζ = 1/4*": [10, 25, 34, 50, 55, 63, 72, 78, 95, 98, 102, 108, 124, 129, 134, 134, 197, 245, 265, 265, 276, 295, 297, 353, 360, 786, 844, 855, 858, 868, 875, 888, 926], "ζ = 1/2": [29, 38, 39, 40, 58, 67, 68, 80, 91, 98, 105, 108, 122, 124, 126, 127, 201, 253, 262, 263, 276, 292, 297, 351, 361, 803, 829, 852, 858, 869, 875, 885, 933]}}, "density_of_states": {"bin_width_cm-1": 50, "percent_of_modes": [9, 19, 17, 6, 5, 14, 4, 2, 0, 0, 0, 0, 0, 0, 0, 2, 5, 14, 3]}, "mean_frequency_cm-1": 329, "mean_frequency_by_element_cm-1": {"Ba": 69, "Ru": 249, "O": 381}, "debye_temperature_of_the_mean_frequency_K": 630, "widest_gap_cm-1": 413, "branch_groups": [{"branches": 17, "range_cm-1": [0, 203], "kinetic_energy_percent": {"O": 59, "Ru": 23, "Ba": 18}}, {"branches": 6, "range_cm-1": [227, 302], "kinetic_energy_percent": {"O": 86, "Ru": 13}}, {"branches": 2, "range_cm-1": [335, 362], "kinetic_energy_percent": {"O": 87, "Ru": 13}}, {"branches": 8, "range_cm-1": [775, 933], "kinetic_energy_percent": {"O": 87, "Ru": 13}}], "zero_point_energy_meV_per_atom": 61.1, "vibrational_free_energy_meV_per_atom": {"50 K": 60, "100 K": 56, "200 K": 37, "298 K": 11, "600 K": -107, "1000 K": -319}, "vibrational_entropy_J_per_K_mol_atoms": {"50 K": 5.2, "100 K": 12.1, "200 K": 22.4, "298 K": 29.6, "600 K": 44.5, "1000 K": 56.6}, "isochoric_heat_capacity_J_per_K_mol_atoms": {"50 K": 7.4, "100 K": 12.5, "200 K": 17.0, "298 K": 19.4, "600 K": 22.9, "1000 K": 24.1}, "isochoric_specific_heat_at_298_K_J_per_g_K": 0.457, "mean_on_site_force_constant_N_per_m": {"Ba": 50, "Ru": 890, "O": 232}, "rms_displacement_along_one_axis_at_298_K_Å": null, "rms_displacement_along_one_axis_at_0_K_Å": null, "rms_displacement_by_axis_at_298_K_Å": null}, "structure": {"cell": {"a": 10.806, "b": 5.318, "c": 6.742, "beta": 111.63}, "sites": [["Ba", "2a", 0, 0, 0], ["Ru", "4i", 0.2115, 0, 0.694], ["O", "4i", 0.1666, 0, 0.4193], ["O", "4i", 0.3828, 0, 0.8186], ["O", "8j", 0.1442, 0.2507, 0.7802]], "relaxed_in": "r²SCAN", "starting_structure": "a calculated one from the Alexandria database"}, "ground_state": {"method": "r²SCAN", "program": "dft", "energy_above_hull_meV_per_atom": 100, "magnetic_order": "ferromagnetic", "kind_of_order_is_decided_in_this_method": false}, "notes_on_the_results": {"notes": ["No mode is imaginary at the wavevectors that were calculated. Between them the interpolation dips to 12i cm⁻¹ in a few modes, which is probably its own error. Calculated directly at q = (1/2, 0, −1/4), where it gave 10i, the lowest mode is 15 cm⁻¹.", "The zone's boundary is listed only where a wave doubles the cell. The softest mode there has 81% of its kinetic energy on O and 19% on Ru. O moves furthest.", "The displacements are unsettled and may be far off, and the sums at 50 to 200 K are less sure than the rest, since they rest on the longest waves, which the interpolation makes too soft.", "It's calculated as a metal, without LO–TO splitting, so if the real crystal has a gap, the top of each band of modes may be too low.", "The forces are those of its calculated ferromagnetic order at 0 K.", "The dispersion's lines are in the reciprocal axes of the conventional cell, and run from Γ up to the wave that doubles the primitive cell. A point with * is interpolated, which is least sure for the lowest branches, and can make a real mode imaginary. Here the interpolation may well make the lowest modes too soft.", "The remaining notes are on the crystal's structure and ground state.", "The magnetic order is undecided, since the lowest states are too close to rank with confidence.", "The ground state leaves out spin–orbit coupling, which is strong on Ru, and can change or remove the moments, and with them the order and any gap."]}, "run_times": {"this_property": ["r²SCAN single point, 162 runs (spin-polarised): from 20 s (11 atoms, 384 k-points) to 4.8 min (44 atoms, 96 k-points) on 16 vCPUs (AMD EPYC), summing to 5.7 h.", "phonopy, phonon spectrum and thermal properties from given force constants (11 atoms): 2 s on 4 vCPUs (AMD EPYC).", "phonopy, phonon density of states from given force constants (11 atoms): 3 s on 4 vCPUs (AMD EPYC).", "phonopy, phonon dispersion from given force constants (11 atoms): 2 s on 4 vCPUs (AMD EPYC).", "Together these used 90 vCPU-hours."]}}